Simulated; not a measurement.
{"formula": "YGe3", "space_group": "Cmcm", "property": "Seebeck coefficient against doping and temperature", "of": {"carriers": "electrons"}, "method": {"name": "Boltzmann equation at a constant relaxation time, on r²SCAN's bands with spin–orbit coupling", "program": "The DFT code and BoltzTraP2 26.3.1", "known_error": "In our tests on six undoped semimetals at 300 K, it had the wrong sign in four, and missed the measured coefficients by 9 to 177 μV/K. In later tests with the DFT code on ScAs and WSi₂, whose bands overlap by over 1 eV, it had the right signs, and missed their small coefficients by up to 7 μV/K. Our only test on a doped crystal whose bands overlap by over 0.1 eV in r²SCAN was Cu₃SbSe₄, which is really a semiconductor, and there it missed measured coefficients by up to 340 μV/K."}, "notes": ["Each mass is that of one parabolic band with as many electrons and the same conductivity or Seebeck coefficient. Those are of the electrons alone, and count the undoped crystal's own among them.", "The values without an axis are for grains of all orientations side by side.", "While one sign of carrier conducts, the coefficient depends on how the relaxation time changes with energy, and not on its length. The second set of values has scattering in proportion to the density of states, which in doped crystals missed measurements by more, nearly always falling short, and sometimes had the wrong sign. Among undoped semimetals it had the measured sign in CoSi, NbP, NbAs, TaAs and ScAs, but on r²SCAN's bands not in Fe₂VAl.", "Doping only moves the Fermi level in the static crystal's bands, which is crude at 10²¹ per cm³. Phonon drag and polarons are left out, and whether the crystal can be so doped or so heated isn't calculated."], "caution": "Some of these results are doubtful; see the notes after them.", "values": {"seebeck_coefficient_microvolt_per_K": null}, "structure": {"cell": {"a": 4.016, "b": 21.129, "c": 3.896}, "sites": [["Y", "4c", 0, 0.0838, 0.25], ["Ge", "4c", 0, 0.4623, 0.25], ["Ge", "4c", 0, 0.6904, 0.25], ["Ge", "4c", 0, 0.8074, 0.25]], "relaxed_in": "r²SCAN", "starting_structure": "a calculated one from the Materials Project"}, "ground_state": {"method": "r²SCAN", "program": "dft", "energy_above_hull_meV_per_atom": 43, "magnetic_order": "none"}, "notes_on_the_results": {"notes": ["The interpolation misses further points by about 12 meV, which is more than our check allows. So the figures are only a guide, and aren't counted as this crystal's values.", "The undoped crystal's own electrons and holes change the coefficient by 10 μV/K or more up to 10²¹ per cm³ at 300 K, up to 10²¹ at 600 K and up to 10²¹ at 900 K, and the second set's often at heavier doping and lower temperature too. Those values, of which some even have their sign reversed, hang on the overlap, and on giving electrons and holes the same relaxation time. r²SCAN can close a real gap.", "The bands have an overlap of 2.72 eV, against an overlap of 2.65 eV without spin–orbit coupling. A narrow gap or an overlap can change much with the method, and these results with it.", "Within 0.3 eV of their bottom, the conduction bands have minima at a point near k = (0.4, 0, 0.5) (2 valleys). Here k is in the reciprocal axes of the conventional cell. Valleys with a barrier of under 15 meV between them count as one.", "BoltzTraP2 interpolated the bands from 641 k-points that symmetry leaves distinct, and misses further points in and around the overlap by about 12 meV.", "If the real crystal has a gap, even HSE06 may leave it too narrow or closed, since the structure was relaxed without one, which can move the bonds that set it.", "The undoped values hang on the overlap, and the coefficient above all on the assumption that electrons and holes have the same relaxation time.", "No doping that was calculated gives the coefficient the carriers' own sign, so they have no power factor."]}, "run_times": {"this_property": ["r²SCAN+SOC single point with band energies, 4 runs (8 atoms, 360 k-points): from 63 s (bands at 83 k-points) to 2.2 min (bands at 273 k-points) on 16 vCPUs (AMD EPYC), summing to 6.5 min.", "BoltzTraP2, band interpolation and Boltzmann transport (8 atoms, 14 bands, 641 irreducible k-points): 46 s on 4 vCPUs (AMD EPYC).", "BoltzTraP2, band interpolation and search for valleys (8 atoms, 14 bands, 641 irreducible k-points): 32 s on 4 vCPUs (AMD EPYC).", "Together these used 1.8 vCPU-hours."]}}